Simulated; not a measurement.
{"material": "amorphous Si₆₃C₃₁N₆ at 2.505 g/cm³", "family": "covalent amorphous films", "design": {"base": "Si", "second": "N", "second_percent": 6, "third": "C", "third_percent": 31, "fourth": null, "fourth_percent": 0, "packing": 99}, "nominal_atomic_percent": {"C": 31.0, "N": 6.0, "Si": 63.0}, "method": "One cell of this glass, which learned potentials quenched from the melt and DFT then relaxed. One cell's values scatter about the glass's. Springs hindered gas molecules from forming while it was hot, and where there is Si they also hinder any O from bonding to C or H. The density is an input. So fast a quench leaves far more dangling bonds than a real film has, and the composition may really crystallise or unmix. VASP then calculated the cells in r²SCAN+rVV10 at one k-point, without spin. A cell counts as relaxed if no force is over 0.15 eV/Å. A learned potential proposes how the ions follow a strain or a field, and directions in which it slides are pinned. That can leave one cell's modulus a fifth too high. The moduli are Voigt's averages, an upper bound. Neighbours are counted within 0.4 Å of the sum of their covalent radii but not across four-membered rings, and their means are over the atoms other than hydrogen. The mean bond length averages each kind of bond's median, and leaves out bonds to hydrogen. The formation energy is from the elements' crystals and molecules, whose runs had their own cutoff and k-meshes, with no correction. The electrons' responses are plain r²SCAN's. The spectrum is of independent electrons on a finer mesh, with the empty bands raised by HSE06's shift. The index is at 633 nm, from ε∞ in a finite field, with that spectrum's dispersion. A defect's absorption can pull a cell's index below √ε∞.", "check_against_measurements": {"summary": "Against measurements on deposited films, at their measured densities, this method's mean error, and its root-mean-square error in a change, were: Young's modulus 15% high and 31% (9 cases, and 4 with no value); index 31% high and 76% (10 cases, and 7 with no value); dielectric constant κ 4% low and 23% (13 cases, and 1 with no value). Over amorphous materials of all sorts, they were 1% high and 2% for 50 bond lengths, and 1% high and 13% for 53 coordination numbers. The index did no better than predicting no change. No formation energy or thermal conductivity was compared.", "properties": {"Young's modulus": {"bar": "missed, with an error in a change of 31%, against a bar of 22% and 143% for predicting no change", "least_change_taken_as_resolved": "37%"}, "dielectric constant κ": {"bar": "missed, with an error in a change of 23%, against a bar of 15% and 40% for predicting no change", "least_change_taken_as_resolved": "27%"}, "mean bond length": {"bar": "missed, with an error in a change of 2.7% among films, against a bar of 2% and 22% for predicting no change", "least_change_taken_as_resolved": "4%"}, "mean coordination number": {"bar": "missed, with an error in a change of 13% (15% among films), against a bar of 10% and 69% for predicting no change", "least_change_taken_as_resolved": "17%"}}, "failed": {"refractive index": "an error in a change of 76%, against a bar of 3.5% and 18% for predicting no change"}}, "doubts": ["Its gap in r²SCAN is under 0.25 eV on the spectrum's finer mesh, and defect levels often inflate such a cell's ε∞, which here is 11.5."], "atoms_in_the_cell": {"C": 31, "N": 6, "Si": 63}, "density_g_per_cm3": 2.505, "youngs_modulus_gpa": 172.958, "mean_coordination": 3.8, "mean_bond_length_angstrom": 2.042, "formation_energy_ev_per_atom": 0.168, "pressure_gpa": -7.939, "bulk_modulus_gpa": 86.483, "shear_modulus_gpa": 74.124, "electronic_dielectric_constant": 11.454, "hse06_gap_between_levels_at_gamma_ev": 0.562, "failures": [], "structure_from_the_learned_potential": {"cubic_cell_side_angstrom": 11.384, "positions_angstrom": {"C": [[7.204, 0.115, 4.267], [9.832, 1.638, 5.617], [1.074, 10.74, 3.192], [4.692, 7.238, 8.352], [1.064, 0.168, 6.099], [6.101, 9.822, 7.078], [0.815, 2.359, 3.632], [6.428, 2.52, 8.081], [0.551, 5.342, 4.421], [3.494, 1.216, 7.718], [5.448, 1.245, 1.676], [4.765, 2.499, 10.583], [9.917, 10.04, 5.105], [0.949, 3.356, 6.739], [0.612, 0.491, 0.23], [2.873, 9.374, 7.156], [10.782, 3.295, 9.485], [1.653, 5.859, 9.664], [4.066, 10.869, 4.967], [5.268, 7.968, 5.427], [7.823, 7.208, 7.583], [11.227, 7.6, 2.482], [5.76, 7.519, 11.324], [9.102, 4.25, 6.774], [5.528, 9.512, 2.496], [1.098, 8.288, 4.962], [9.704, 0.878, 2.714], [1.951, 2.615, 9.666], [9.508, 3.233, 0.779], [9.455, 6.869, 4.85], [3.816, 4.211, 7.904]], "N": [[9.353, 3.897, 3.634], [6.288, 5.043, 6.747], [0.706, 8.181, 8.021], [10.677, 5.862, 7.794], [6.141, 5.122, 9.499], [2.178, 6.251, 6.806]], "Si": [[10.684, 4.057, 7.772], [8.783, 2.554, 2.354], [10.971, 4.406, 1.005], [2.876, 9.151, 10.488], [0.232, 11.378, 7.894], [10.058, 6.629, 1.391], [11.346, 4.028, 3.32], [4.444, 11.035, 1.744], [6.683, 10.137, 8.873], [5.184, 1.624, 6.909], [5.063, 8.459, 9.893], [0.134, 6.857, 8.933], [5.876, 11.191, 5.715], [9.23, 2.872, 10.443], [2.459, 2.867, 7.863], [0.426, 10.131, 4.863], [7.312, 3.654, 6.85], [3.407, 1.433, 9.831], [6.007, 4.261, 1.381], [0.958, 4.13, 10.336], [9.293, 0.923, 7.348], [1.341, 5.0, 5.928], [9.639, 10.084, 7.046], [9.228, 6.135, 6.735], [8.894, 3.201, 5.249], [4.701, 4.581, 6.154], [2.77, 2.32, 3.327], [11.258, 7.032, 4.238], [6.99, 8.385, 6.218], [2.973, 0.011, 3.463], [10.776, 10.285, 0.261], [0.533, 9.322, 2.017], [4.58, 8.646, 7.068], [8.726, 5.768, 3.398], [5.932, 5.759, 11.067], [4.806, 2.713, 4.737], [6.287, 6.193, 8.08], [3.106, 5.913, 8.298], [7.324, 10.03, 3.003], [5.276, 3.621, 9.118], [1.769, 7.195, 11.003], [10.159, 8.051, 10.581], [2.709, 7.775, 3.868], [4.538, 6.41, 4.677], [1.706, 7.953, 6.63], [0.201, 0.895, 2.426], [0.388, 1.872, 5.494], [5.887, 7.859, 1.68], [1.648, 7.317, 1.871], [6.373, 1.931, 0.123], [1.644, 9.539, 8.592], [9.149, 0.304, 4.465], [8.682, 8.65, 4.634], [4.526, 9.2, 4.164], [0.426, 1.559, 9.841], [6.537, 1.681, 3.227], [4.262, 2.715, 1.211], [8.832, 11.129, 1.432], [6.305, 5.92, 3.045], [7.636, 1.406, 9.144], [2.578, 11.246, 0.051], [2.895, 11.136, 6.483], [8.571, 8.642, 8.684]]}}, "structure_relaxed_by_dft": {"cubic_cell_side_angstrom": 11.384, "positions_angstrom": {"C": [[7.206, 0.117, 4.277], [9.828, 1.636, 5.605], [1.088, 10.741, 3.194], [4.721, 7.261, 8.354], [1.056, 0.167, 6.115], [6.125, 9.826, 7.08], [0.83, 2.364, 3.638], [6.408, 2.521, 8.11], [0.568, 5.364, 4.472], [3.482, 1.21, 7.737], [5.446, 1.241, 1.685], [4.73, 2.518, 10.609], [9.922, 10.031, 5.099], [0.894, 3.331, 6.759], [0.635, 0.497, 0.267], [2.879, 9.379, 7.166], [10.764, 3.308, 9.516], [1.66, 5.855, 9.664], [4.071, 10.897, 4.983], [5.276, 7.991, 5.417], [7.882, 7.188, 7.566], [11.22, 7.614, 2.479], [5.759, 7.514, 11.331], [9.061, 4.231, 6.852], [5.519, 9.51, 2.494], [1.106, 8.295, 4.958], [9.711, 0.89, 2.719], [1.941, 2.629, 9.67], [9.499, 3.274, 0.821], [9.433, 6.864, 4.816], [3.809, 4.218, 7.893]], "N": [[9.327, 3.925, 3.661], [6.283, 5.047, 6.742], [0.695, 8.14, 7.994], [10.963, 5.738, 7.423], [6.136, 5.138, 9.499], [2.245, 6.278, 6.798]], "Si": [[10.671, 3.903, 7.758], [8.803, 2.555, 2.375], [10.986, 4.42, 1.025], [2.841, 9.147, 10.498], [0.234, 11.359, 7.926], [10.11, 6.628, 1.349], [0.022, 4.067, 3.364], [4.441, 11.037, 1.74], [6.754, 10.116, 8.864], [5.179, 1.613, 6.929], [5.072, 8.48, 9.89], [0.143, 6.729, 8.815], [5.89, 11.201, 5.72], [9.301, 2.75, 10.524], [2.43, 2.876, 7.861], [0.435, 10.13, 4.858], [7.282, 3.639, 6.869], [3.393, 1.439, 9.818], [6.038, 4.224, 1.352], [0.971, 4.149, 10.336], [9.302, 0.959, 7.36], [1.017, 5.15, 6.166], [9.575, 10.114, 7.011], [9.244, 6.098, 6.63], [8.877, 3.204, 5.273], [4.68, 4.622, 6.147], [2.766, 2.321, 3.353], [11.261, 7.027, 4.223], [7.009, 8.383, 6.21], [2.969, 0.005, 3.47], [10.765, 10.297, 0.278], [0.557, 9.313, 1.992], [4.592, 8.66, 7.071], [8.72, 5.761, 3.364], [5.947, 5.755, 11.072], [4.781, 2.711, 4.773], [6.317, 6.204, 8.071], [3.116, 5.928, 8.309], [7.354, 10.062, 2.951], [5.241, 3.64, 9.116], [1.557, 7.277, 10.99], [10.358, 7.91, 10.544], [2.692, 7.78, 3.848], [4.524, 6.435, 4.695], [1.741, 7.959, 6.619], [0.2, 0.896, 2.435], [0.392, 1.879, 5.502], [5.856, 7.853, 1.69], [1.635, 7.258, 1.877], [6.338, 1.877, 0.097], [1.63, 9.49, 8.588], [9.162, 0.307, 4.448], [8.683, 8.65, 4.593], [4.507, 9.22, 4.172], [0.424, 1.563, 9.878], [6.525, 1.676, 3.243], [4.245, 2.718, 1.225], [8.772, 11.245, 1.323], [6.287, 5.898, 3.044], [7.564, 1.431, 9.285], [2.571, 11.252, 0.047], [2.889, 11.137, 6.5], [8.647, 8.612, 8.691]]}}, "run_times": ["melt and quenches on learned NEPs in LAMMPS, and an anneal on PET-MAD-S 1.6, 6 runs (100 atoms): 3,722 to 4,201 s each on 4 vCPUs (AMD EPYC).", "r²SCAN+rVV10 relaxation in VASP, 6 runs (100 atoms): 448 to 927 s each on 16 vCPUs (AMD EPYC, Intel Xeon).", "r²SCAN response to a field in VASP, 2 runs (100 atoms): 815 to 1,278 s each on 16 vCPUs (Intel Xeon).", "r²SCAN+rVV10 force constants in VASP, 2 runs (100 atoms): 366 to 711 s each on 16 vCPUs (AMD EPYC, Intel Xeon).", "r²SCAN+rVV10 elastic constants in VASP, 6 runs (100 atoms): 581 to 1,047 s each on 16 vCPUs (AMD EPYC, Intel Xeon).", "HSE06 levels in VASP, 4 runs (100 atoms): 83 to 131 s each on 16 vCPUs (AMD EPYC, Intel Xeon).", "r²SCAN optical spectrum in VASP, 4 runs (100 atoms): 372 to 903 s each on 16 vCPUs (AMD EPYC).", "r²SCAN response to a field in VASP, with no result, 2 runs: 46 to 5,957 s each on 16 vCPUs (AMD EPYC, Intel Xeon)."]}